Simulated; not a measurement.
{"formula": "CsCuZrS3", "space_group": "Cmcm", "property": "relaxed structure and ground state", "method": {"name": "PBE+D3", "program": "dft", "in_general": "The crystal is relaxed with density functional theory in a plane-wave PAW code, using PBE+D3, with spin. That is PBE, a GGA functional, with the D3(BJ) correction for dispersion forces. DFT starts from a learned potential's guess (PET-MAD or PET-OMat) where that lies near the starting structure, and from the starting structure too where the guess goes far. A few collinear magnetic orders are tried wherever a moment survives, and the relaxation keeps the starting symmetry unless such an order lowers it. All this is at 0 K, for perfectly ordered crystals, without zero-point energy, spin–orbit coupling or a Hubbard U."}, "values": {"volume_Å3_per_atom": 23.24, "density_g_per_cm3": 4.57, "formation_energy_eV_per_atom": -1.335, "band_gap_eV": 0.61, "least_direct_gap_eV": 0.61, "magnetic_order": "none"}, "structure": {"cell": {"a": 3.741, "b": 15.292, "c": 9.75}, "sites": [["Cs", "4c", 0, 0.2574, 0.25], ["Cu", "4c", 0, 0.5338, 0.25], ["Zr", "4a", 0, 0, 0], ["S", "4c", 0, 0.9435, 0.25], ["S", "8f", 0, 0.3876, 0.5511]], "relaxed_in": "PBE+D3", "starting_structure": "a calculated one from the Alexandria database", "before_relaxation": {"space_group": "Cmcm", "cell": {"a": 3.808, "b": 15.649, "c": 9.885}, "sites": [["Cs", "4c", 0, 0.2571, 0.25], ["Cu", "4c", 0, 0.532, 0.25], ["Zr", "4a", 0, 0, 0], ["S", "4c", 0, 0.9441, 0.25], ["S", "8f", 0, 0.3905, 0.5526]]}}, "notes_on_the_results": {"notes": ["Relaxed CsCuZrS₃: space group Cmcm, 12 atoms in the primitive cell, 23.24 Å³ per atom, 4.57 g/cm³", "Neighbours: Cs has 8 S (2 at 3.40, 4 at 3.49 and 2 at 3.55 Å). Cu has 4 S (2 at 2.28 and 2 at 2.33 Å) and 4 Zr at 3.12 Å [CuS₄ tetrahedron, angles 107 to 116°]. Zr has 6 S at 2.59 Å and 4 Cu at 3.12 Å [ZrS₆ octahedron]. S1 has 2 Cu at 2.33 Å (107° apart), 2 Zr at 2.59 Å and 2 Cs at 3.40 Å. S2 has 1 Cu at 2.28 Å, 2 Zr at 2.59 Å and 3 Cs (2 at 3.49 and 1 at 3.55 Å). The shortest Cs–Cs distance is 3.74 Å, Cu–Cu 3.74 Å, Zr–Zr 3.74 Å and Cs–Cu 3.90 Å.", "Formation energy: −1.335 eV per atom, from bcc Cs (space group Im-3m), fcc Cu (space group Fm-3m), hcp Zr (space group P6_3/mmc) and orthorhombic S₈ (space group Fddd).", "Magnetism: no moments survive from a start with parallel spins.", "Band gap (PBE+D3): 0.61 eV, direct, at Γ."]}, "run_times": {"this_calculation": ["The learned potential PET-MAD, first guess at the structure, which DFT may not use (12 atoms): 10 s on 4 vCPUs (Intel Xeon).", "PBE+D3 single point, 3 runs (12 atoms): from 7 s (144 k-points) to 9 s (160 k-points) on 4 vCPUs (AMD EPYC), summing to 25 s.", "PBE+D3 relaxation (12 atoms, 81 k-points, 6 steps): 10 s on 4 vCPUs (AMD EPYC).", "PBE+D3 single point with band energies (12 atoms, 80 k-points, bands at 118 k-points): 19 s on 16 vCPUs (Intel Xeon).", "PBE+D3 single point with band energies (12 atoms, 80 k-points, bands at 4 k-points): 14 s on 4 vCPUs (Intel Xeon).", "s-dftd3, D3 dispersion energies at several volumes (12 atoms): 1 s on 4 vCPUs (AMD EPYC).", "Together these used 9.1 vCPU-minutes."]}}